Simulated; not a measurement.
{"formula": "FeB2", "space_group": "P6_3/mmc", "property": "magnetocrystalline anisotropy and orbital moments", "method": {"name": "r²SCAN with spin–orbit coupling, in the projected form, by second variation, summed by tetrahedra", "program": "dft", "known_error": "On 20 ferromagnetic metals in our tests, given their measured structures and orders, it had the measured easy direction for 16 and the anisotropy constant within a factor of two for 10, but another order can reverse its sign. r²SCAN has no unique form for spins that can tilt. On 60 random magnets with small cells, in the DFT code but with smearing, older PAW data and coarser k-meshes, the spin–orbit part in its multicollinear form, which we trust less, differed from the projected form's by a median of 21%, and had the other sign for 6. In the projected form, second variation came within 10% of self-consistent runs for 56 of the 58 of those that had both."}, "notes": ["The anisotropy is for 0 K, and includes the dipolar energy. We haven't tested the orbital moments against measurements.", "The remaining notes are on the crystal's structure and ground state.", "r²SCAN puts the magnetic metals Cr, Fe and Co too low in energy beside many of their compounds, so one that has been made can seem unstable, most of all where that element is among its competing phases.", "r²SCAN can give a metal moments that are too large, or that the real one lacks, and can choose the wrong order."], "caution": "The crystal's structure or ground state is in some doubt; see the notes after the results.", "values": {"anisotropy_constant_MJ_per_m3": 1.16, "anisotropy_energy_meV_per_magnetic_atom": 0.17, "easy_axis": "c", "direction_is_clear_of_the_k_point_error": true, "orbital_moments_μB": {"spins along c": {"Fe": 0.006}, "spins along a": {"Fe": 0.006}}}, "structure": {"cell": {"a": 2.8, "c": 6.704}, "sites": [["Fe", "2c", "1/3", "2/3", 0.25], ["B", "4f", "1/3", "2/3", 0.5559]], "relaxed_in": "r²SCAN", "starting_structure": "a calculated one from the Alexandria database"}, "ground_state": {"method": "r²SCAN", "program": "dft", "energy_above_hull_meV_per_atom": 68, "magnetic_order": "antiferromagnetic"}, "notes_on_the_results": {"notes": ["In the calculated order, spins are parallel out to 2.80 Å, and opposed in all of the Fe–Fe pairs at 3.72 Å and in all at 4.66 Å. The real crystal's pattern can be another.", "Spin–orbit coupling is added to the collinear state by second variation. In r²SCAN the spin moments within atomic spheres are Fe ±0.90, B ±0.04 μB.", "The easy axis is c. Spins at right angles to it, along a, cost 0.165 meV per magnetic atom more, so K = 1.16 MJ/m³, to within about 0.11 from the k-points and how they are summed.", "In meV per magnetic atom, the energy along a less that along c is made of +0.169 from spin–orbit coupling in second variation with smearing, +0.010 from removing the smearing and −0.014 from the dipolar fields between the atoms (without a sample's shape). Half the change in each element's spin–orbit energy is Fe +0.165, B −0.001. That splits what two elements cause together equally between them, and would add up to the first part if second order were exact.", "Orbital moments are means over a site's atoms, projected on orthogonalised (Löwdin) atomic orbitals, in second variation, and positive where parallel to the atom's spin.", "The dipolar part is summed over the spin density of the run without spin–orbit coupling. It leaves out each atom's field on itself, taking an atom to be all the points that lie nearest to it. With touching spheres as the atoms, it would be −0.015 meV per magnetic atom, in place of −0.014.", "In its projected form, r²SCAN sees the spin density only along the direction that is being tested, so a tilt of the spins away from that direction has no exchange field.", "The finest k-mesh has 27,378 points. The directions' energies are summed on it by tetrahedra, which have no smearing but converge more slowly with the k-mesh. The density, the spin and orbital moments and the elements' shares have a Gaussian smearing of 0.1 eV. The PAW data and the cutoff, of 561 eV, are the defaults of the DFT code.", "The remaining notes are on the crystal's structure and ground state.", "Another structure of this formula, one from the Materials Project in space group Pnma, lies 28 meV per atom below the crystal."]}, "run_times": {"this_property": ["r²SCAN single point (6 atoms, 1,014 k-points, spin-polarised): 24 s on 4 vCPUs (Intel Xeon).", "NumPy and SciPy, dipolar sum over the spin density: 6 s on 4 vCPUs (Intel Xeon).", "r²SCAN single point with force-theorem magnetic anisotropy, continued from the converged state, 2 runs (6 atoms, 1,014 k-points, spin-polarised): 3.0 min (8,112-point k-mesh for the non-self-consistent bands) and 5.8 min (27,378-point k-mesh for the non-self-consistent bands) on 4 vCPUs (Intel Xeon).", "Together these used 37 vCPU-minutes."]}}